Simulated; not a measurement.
{"property": "core-level binding energies and their shifts (XPS)", "surface": "TiN(111), with a full layer of O in the places of the next N, and H on one O in three", "species": "OH (hydroxyl radical), adsorbed whole. Its O is bonded to 1 Ti of the surface. Within the slab 3 Ti–N bonds opened.", "structure_from": "r²SCAN+rVV10 in our DFT code relaxed it, after a search with a learned potential. It's the lowest structure found in which the adsorbate stays whole, but the search also met a lower product of a reaction. In that functional it lies at -3.04 eV from the clean slab and the free adsorbate.", "series": ["Core levels after adsorption of OHx on TiN(111), with a full layer of O in the places of the next N, and H on one O in three, changing the number of H", "Core levels after adsorption of the radicals CH3, NH2, OH and F on TiN(111), with a full layer of O in the places of the next N, and H on one O in three, changing the element", "Core levels after adsorption of OH on the metals, nitrides and oxides that meet in selective deposition, changing the surface", "Core levels after adsorption of OH on TiN(111), changing how the surface is ended"], "slab": "The slab was cut from the bulk crystal, with 7 atomic layers, of which 4 are Ti. The lowest 3 are held at the bulk's places. A held layer of O covers its back. Here its cell has 48 Ti, 36 N, 25 O and 5 H in all, on 0.93 nm², which makes 1.08 of the added species per nm². The full, ordered layer is an idealised ending.", "definition": "A binding energy is the energy that takes one electron out of that atom's core shell, with the other electrons relaxed and the nuclei held, as in the main line of an X-ray photoelectron spectrum (XPS). It counts from the Fermi level. For a shift from a gas, the clean face's work function is added. A shift is this line less the other, so that a positive one is a higher binding energy. Its initial-state part is the change in the depth of the shell's Kohn–Sham level without a hole, and its final-state part is the rest, which is negative where the hole is better screened. Satellites, multiplets and vibrations are left out.", "method": "Plane-wave PAW DFT in VASP 6.6.1, in r²SCAN, RPBE and PBEsol, all on that one structure, with a cutoff of 450 eV, real-space projectors, Gaussian smearing of 0.15 eV, a shifted 3×3 mesh, and the Coulomb kernel cut off across the vacuum. The PAW files are Ti_sv, N_GW, O and H. Each energy is the difference of two self-consistent total energies, with and without the hole (ΔSCF). The hole is spherical and has no spin, and the rest of the core is frozen. The runs have no spin. The electron goes to the Fermi level. Our own classical correction, for a charge and its mirror image with the calculated dipole, takes out the repulsion of the hole's periodic images. Charges are Bader's, from critic2, and count the hole's own. They're only a rough guide to a shift, since a hole makes its atom's basin swell, and the border between two atoms of one element moves easily. So a species' gain of Bader electrons overstates what the hole draws from the slab, most of all where its atom is bonded to the surface. A bond here is a distance within about 0.4 Å of the sum of two covalent radii.", "scale": "The calculation gives only differences, so each functional is made to match one measured line of each element, which no shift depends on: O 1s at 539.9 eV in H2O gas (as given by Ozaki et al., 2016); Ti 2p3/2 at 453.8 eV from the Fermi level in titanium (as given by the X-Ray Data Booklet); N 1s at 405.52 eV in NH3 gas (as given by Jana and Herbert, 2023).", "known_errors": "Our lab check was on faces of metals, clean and with atoms or small molecules. r²SCAN missed 19 measured shifts of the substrate's own top atoms by 0.07 eV on average, or 20% of their mean size (RPBE by 0.06 eV and PBEsol by 0.06 eV), and by 0.1 at most, and had the right sign in 15 of the 15 of 0.2 eV or more. It missed 34 binding energies by 0.20 eV on average, or 0.05% (RPBE by 0.26 eV and PBEsol by 0.27 eV), and by 0.7 at most. In a change of those from one species or surface to another it missed by 0.29 eV, or 23% of the changes' mean size. That met our own marks. It had no case like this one, with such a species on this sort of substrate, so these values' errors may be larger. The scale of Ti is set in a metallic crystal, and carries over to other materials less well. On such scales r²SCAN's binding energies of gases were off from measurements by -0.1 to +0.1 eV for Sn, -1.2 to -0.3 eV for Ti, -1.1 to -0.3 eV for Cr, +0.3 to +0.4 eV for Fe and +0.2 to +0.9 eV for Co (at most 0.3%), and no other element was tested. A distance between such a line and another element's has that error too, and shifts between like compounds should be surer. On the molecules by which we chose the PAW files, r²SCAN's shifts differed on average from those of all-electron PySCF, whose whole core relaxes, by 0.03 eV for O (2%; 8 molecules; 0.05 eV in the final-state part alone), 0.09 eV for Ti (3%; 3 molecules; 0.10 eV in the final-state part alone) and 0.04 eV for N (1%; 8 molecules; 0.02 eV in the final-state part alone). In tests on Al, Cu or Ru, a line moved by 0.02 eV on average and 0.07 at most with the holes twice as far apart, at the same coverage (6 holes, in PBEsol); by 0.01 eV on average and 0.02 at most with a finer k-mesh (6 holes, in PBEsol); by 0.04 eV on average and 0.14 at most with a cutoff of 600 eV and exact projectors (6 holes, in r²SCAN). At the top of a tall species the holes' distance moved one by 0.11 eV. No thicker slab of a metal was tested. No shift of a surface species from a free molecule was checked against measurements, and such a one also has the error of the face's vacuum level. The lines are for this coverage, and include the field of the species in the other cells. In three PBEsol tests outside metals, a quarter of the coverage moved a line by 0.14 to 0.37 eV, or 14 to 27% of the species' change to the vacuum level. A line also depends on its structure: bonds 0.02 Å shorter moved one molecule's Hf 4f by 0.22 eV.", "substrate": {"about": "Its own lines are of a hole in a supercell of 128 atoms of the bulk crystal, at the slab's calculated lattice. The scales' crystals have lattices of their own, so even a pure metal's line can differ a little from the one that sets its scale.", "binding_energy_eV": {"Ti 2p3/2": {"r²SCAN": 454.73, "RPBE": 454.75, "PBEsol": 454.76}, "N 1s": {"r²SCAN": 397.22, "RPBE": 397.22, "PBEsol": 397.43}}, "clean_face's_work_function_eV": {"r²SCAN": 3.48, "RPBE": 3.35, "PBEsol": 3.56}, "work_function_with_the_species_in_r²SCAN_eV": 3.2}, "lines": [{"line": "O 1s", "atom": "O1", "which_is": "O in OH, bonded to H, and to Ti of the surface", "atoms_like_it_with_itself": 1, "bond_lengths_ang": {"H": [0.96], "surface Ti": [1.81]}, "height_over_the_clean_face's_outermost_heavy_atom_ang": 2.4, "binding_energy_eV": {"r²SCAN": 532.43, "RPBE": 532.24, "PBEsol": 532.33}, "shifts": [{"from": "free H2O's O bonded to 2 H", "eV": {"r²SCAN": -3.98, "RPBE": -4.31, "PBEsol": -4.01}, "initial-state_part_in_r²SCAN_eV": 0.25, "final-state_part_in_r²SCAN_eV": -4.23}], "in_r²SCAN": {"bader_charge_without_and_with_the_hole_e": [-1.22, -0.82], "species'_gain_of_bader_electrons_with_the_hole": 0.58, "correction_for_the_hole's_images_already_included_eV": -0.04}}, {"line": "Ti 2p3/2", "atom": "Ti2", "which_is": "surface Ti bonded to 3 O, and to O of the species", "atoms_like_it_with_itself": 1, "bond_lengths_ang": {"O": [1.79, 1.8, 1.97], "species O": [1.81]}, "height_over_the_clean_face's_outermost_heavy_atom_ang": 0.6, "binding_energy_eV": {"r²SCAN": 455.98, "RPBE": 455.9, "PBEsol": 455.89}, "shifts": [{"from": "the substrate's own line", "eV": {"r²SCAN": 1.26, "RPBE": 1.15, "PBEsol": 1.13}, "initial-state_part_in_r²SCAN_eV": 1.45, "final-state_part_in_r²SCAN_eV": -0.19}], "in_r²SCAN": {"bader_charge_without_and_with_the_hole_e": [2.2, 1.82], "correction_for_the_hole's_images_already_included_eV": 0.0}}], "agreement_of_the_functionals": {"shifts_whose_sign_they_agree_on": 2, "shifts_whose_sign_they_disagree_on": 0, "their_mean_span": "0.23 eV, or 9% of the shifts' mean size"}, "clean_face's_top_atoms'_binding_energies_in_r²SCAN_eV": ["O bonded to H and 3 Ti, 0.0 Å deep: 532.67", "Ti bonded to 3 O and 3 N, 1.1 Å deep: 455.04", "O bonded to 3 Ti, 0.1 Å deep: 530.14", "Ti bonded to 6 N, 3.6 Å deep: 454.60"], "structure": {"about": "In Å, with z along the outward normal. The atoms with lines are numbered, and the rest of the species and the slab's nearest atoms follow.", "cell_ang": [[10.347, 0.0, 0.0], [-5.174, 8.961, 0.0], [0.0, 0.0, 23.0]], "atoms": ["O1 0.00 0.00 0.00", "Ti2 0.02 0.00 -1.81", "H -0.12 0.79 0.54", "O -0.80 1.48 -2.38", "O -0.81 -1.50 -2.38", "O 1.95 -0.01 -2.23", "H 2.57 -0.02 -1.48", "N -1.69 -0.01 -4.75", "Ti 0.15 2.89 -3.59", "Ti -2.45 -1.53 -3.59", "Ti -2.46 1.51 -3.59", "Ti 0.14 -2.90 -3.58", "N 0.97 1.50 -4.74", "N 0.97 -1.52 -4.74", "O -3.38 -0.01 -2.41", "H -3.45 -0.03 -1.45", "O 1.82 2.97 -2.51", "O 1.82 -2.98 -2.51", "Ti 2.69 1.57 -3.60", "Ti 2.69 -1.58 -3.60"]}, "run_times": ["the ground state of a slab in VASP, in PBEsol and then RPBE and then r²SCAN (114 atoms): 2,993 s on 16 vCPUs (AMD EPYC).", "a core hole of a slab in VASP, in PBEsol and then RPBE and then r²SCAN, 2 runs (114 atoms): 2,923 to 4,016 s each on 16 vCPUs (AMD EPYC)."]}